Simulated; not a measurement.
{"material": "amorphous SiO₂/largely crystalline HfO₂ with an oxide layer of 50% Ga and 50% Lu", "family": "dipole layers between amorphous silica and largely crystalline hafnia", "design": {"dopant": "Ga", "codopant": "Lu", "share": 50}, "added_cations_1e14_per_cm2": {"Ga": 3.63, "Lu": 3.63}, "method": "Learned potentials made this structure. NEP89 quenched the two films, and PET-MAD relaxed them, and then, with every mass set to 25 u, melted the middle of the stack at 5000 K, held it at 3200 K for 4.5 ps, cooled it to 1400 K in 9 ps and then to 100 K, and relaxed it. r²SCAN at 500 eV (PAW, Γ point, dipole correction) then relaxed it for up to 12 steps, towards 0.12 eV/Å. Atoms tagged 0 stayed where the potentials put them, and those tagged 2 moved as one body. The undoped stacks' and crystalline oxides' values were calculated beforehand in the DFT code, with the same PAW files. A threshold shift is the vacuum step of a blank, which is the same stack with a layer of HfO₂, less this stack's.", "check_against_measurements": "This method missed its check: for six elements, differences between mean shifts were 0.32 V off, where 0.25 was allowed and predicting no change gives 0.44. That supports a large change's direction, and not its size. The other quantities are unchecked. No measured shift was compared for Ga. No measured shift was compared for Lu.", "limits": "There is no silicon channel, gate metal or fixed charge, and the layer was put at the interface by hand. The potentials have no explicit long-range electrostatics. PET-MAD's energies favour large dipoles more than r²SCAN's do, so it probably exaggerates differences between layers. The slab's free faces can set its gap. The melt's height is fixed by an assumed volume for each oxide, which the added thickness mostly repeats.", "note": "This is one small glass. Its step scatters from glass to glass by 0.6 to 1.2 V, depending on the layer, so only the mean of many is a prediction. A state's shares are as the DFT code divides it among the atoms, and another division would give other shares.", "zero_of_the_shifts": "The blank only adds HfO₂ to HfO₂, which should shift nothing, yet its vacuum step lies 0.26 ± 0.05 V from that of the stack with no layer, for an unknown cause. So the zero of these shifts is unsure by about that much, and those from the blank were mostly more negative than the measured ones.", "threshold_shift_of_all_cells_V": {"mean": 0.022, "standard_error": 0.071, "cells": 127, "mean_from_the_stack_with_no_layer": 0.288}, "r2SCAN": {"vacuum_step_hafnia_less_silica_eV": -0.327, "slab_gap_eV": 2.791, "highest_filled_state_shares": {"O": 0.95, "Si": 0.0, "Hf": 0.05, "Ga": 0.0, "Lu": 0.0}, "lowest_empty_state_shares": {"O": 0.51, "Si": 0.06, "Hf": 0.04, "Ga": 0.39, "Lu": 0.01}, "threshold_shift_V": -1.596, "largest_force_left_eV_per_angstrom": 0.594, "dopants": {"Ga": {"effective_coordination_number": 3.7, "oxygen_bond_angstrom": 1.846, "share_of_its_oxygens_on_Si": 0.53, "share_of_its_oxygens_on_Hf": 0.6}, "Lu": {"effective_coordination_number": 5.21, "oxygen_bond_angstrom": 2.195, "share_of_its_oxygens_on_Si": 0.48, "share_of_its_oxygens_on_Hf": 0.67}}, "Si_O_Si_bridges": 38, "oxygens_on_one_Si": 20, "O_O_bonds": 0}, "structure_from_the_learned_potentials": {"cell_angstrom": [10.5, 10.5, 29.0], "elements": "O O O O O Si O Si O O O O Si O Si O Si O Si O O O O Si O Si Si Si O Si O O O Si O Si Si O Si Si O O Si O O Si O Si O O O O O O O Si Si O O O O Si O O O O O O Si O O Si O O O O Hf O Hf Hf Hf Hf O O O O O O O Hf O O O O O O Hf O Hf Hf O O O O O O Hf O O O O Hf O Hf O O O Hf O Hf O O O O Hf O O O O O Hf Hf Hf O O Hf Hf O O Hf O Hf Hf Hf Ga O O O O O O Ga O Ga O Lu Ga O Lu O O Lu O Lu", "tags": "11101000101010011001111111101001000111111101001000110011101000000100001011211122222121222121112122121111212211212121222222112212221211111211211211111111111111111111", "positions_angstrom": [[3.466, 2.119, 9.48], [2.7, 7.773, 10.109], [1.612, 6.556, 14.167], [7.817, 4.798, 8.104], [8.775, 3.618, 12.306], [1.522, 1.25, 6.353], [5.402, 3.393, 7.847], [4.64, 0.647, 6.484], [0.909, 10.468, 18.02], [2.52, 8.545, 5.533], [3.503, 4.528, 9.847], [1.077, 5.396, 6.834], [4.195, 0.73, 9.451], [9.558, 6.74, 8.065], [8.636, 4.002, 6.947], [9.439, 0.992, 9.383], [3.826, 7.725, 11.285], [3.071, 0.876, 6.239], [10.462, 2.067, 8.706], [8.709, 8.57, 14.144], [3.661, 8.949, 12.458], [5.285, 7.918, 10.609], [4.41, 9.437, 15.259], [9.628, 4.9, 11.839], [2.506, 3.838, 14.013], [1.026, 6.545, 15.722], [0.38, 0.262, 16.531], [1.106, 8.886, 6.25], [7.534, 6.856, 9.722], [4.436, 5.568, 5.852], [0.708, 10.421, 5.79], [6.344, 2.731, 13.11], [4.964, 9.688, 5.85], [10.241, 6.297, 6.645], [1.336, 2.779, 5.747], [6.945, 8.006, 10.696], [2.246, 2.396, 13.189], [7.605, 9.449, 10.272], [2.489, 3.192, 10.146], [8.65, 0.212, 10.644], [3.525, 6.479, 12.34], [9.382, 5.126, 10.248], [2.011, 4.146, 6.38], [9.696, 10.152, 11.708], [1.316, 8.785, 7.877], [4.153, 4.334, 8.331], [0.916, 2.953, 9.766], [5.995, 3.208, 6.322], [0.04, 7.7, 5.867], [4.352, 5.691, 7.472], [10.039, 6.986, 15.956], [7.131, 7.634, 12.281], [7.597, 3.036, 6.217], [9.241, 5.176, 5.978], [2.961, 10.186, 9.464], [7.845, 2.303, 12.614], [8.159, 7.198, 13.465], [9.753, 3.099, 7.688], [7.106, 6.791, 17.455], [5.626, 4.54, 5.458], [3.855, 8.33, 7.772], [4.02, 8.399, 6.142], [4.667, 7.1, 5.406], [5.421, 1.825, 5.718], [1.115, 1.322, 7.898], [5.004, 0.521, 10.842], [2.792, 3.655, 7.733], [5.012, 0.698, 8.068], [2.661, 8.774, 8.794], [3.067, 4.83, 5.338], [2.702, 2.907, 11.728], [8.626, 5.834, 9.033], [10.339, 1.792, 16.433], [5.381, 1.624, 16.058], [2.316, 2.084, 23.661], [5.811, 5.861, 20.003], [4.068, 9.646, 19.547], [3.949, 0.394, 17.82], [7.566, 8.482, 23.234], [2.314, 5.896, 22.139], [0.565, 8.483, 23.237], [0.566, 3.231, 23.236], [7.566, 7.009, 21.846], [9.332, 0.249, 20.027], [0.565, 9.733, 21.652], [6.252, 8.629, 19.671], [0.566, 1.76, 21.846], [5.816, 7.337, 23.66], [0.566, 4.483, 21.654], [3.131, 4.182, 16.034], [9.313, 9.776, 23.607], [9.205, 6.182, 12.758], [3.724, 5.348, 17.622], [4.256, 8.234, 18.025], [9.314, 2.084, 23.66], [0.199, 3.088, 18.831], [4.066, 8.482, 23.237], [7.564, 1.759, 21.846], [3.544, 0.606, 15.853], [5.814, 5.895, 22.138], [3.511, 1.302, 13.655], [2.41, 5.485, 19.794], [2.451, 8.395, 19.727], [3.878, 2.728, 19.156], [2.315, 7.335, 23.662], [5.87, 3.928, 18.012], [5.814, 0.646, 22.136], [9.315, 7.335, 23.662], [5.74, 0.637, 19.808], [1.353, 5.086, 16.359], [4.063, 4.481, 21.655], [9.004, 2.875, 17.419], [7.565, 9.732, 21.65], [2.599, 7.022, 18.285], [4.063, 9.732, 21.653], [1.619, 0.011, 15.496], [2.313, 9.777, 23.61], [2.314, 0.646, 22.137], [0.565, 7.01, 21.847], [9.315, 0.647, 22.135], [5.815, 2.086, 23.661], [5.814, 4.527, 23.612], [8.423, 1.438, 13.844], [8.757, 8.534, 18.646], [7.565, 3.231, 23.237], [4.065, 1.759, 21.847], [5.044, 6.859, 15.62], [4.065, 7.008, 21.85], [7.563, 4.482, 21.653], [2.312, 4.526, 23.613], [5.533, 1.938, 18.129], [9.315, 5.896, 22.137], [7.393, 7.019, 19.428], [7.604, 1.557, 18.17], [9.132, 4.789, 17.806], [7.612, 10.175, 19.268], [4.317, 4.612, 19.455], [9.314, 4.525, 23.61], [2.495, 0.444, 20.088], [6.485, 5.317, 16.226], [5.816, 9.777, 23.609], [0.08, 5.126, 19.145], [8.485, 8.196, 16.242], [4.065, 3.231, 23.238], [6.262, 2.744, 14.898], [2.196, 7.568, 16.289], [0.727, 4.749, 11.935], [9.659, 9.839, 16.061], [0.616, 6.982, 18.498], [6.904, 9.399, 16.875], [7.727, 1.413, 11.258], [2.098, 5.345, 12.855], [5.035, 4.232, 15.264], [4.134, 0.21, 12.337], [2.697, 2.412, 16.605], [9.926, 0.086, 13.706], [5.397, 8.426, 16.617], [9.128, 6.066, 20.088], [3.526, 7.707, 14.432], [7.616, 3.576, 15.906], [0.902, 1.625, 13.334], [0.32, 9.086, 19.573], [7.54, 6.52, 14.845], [1.918, 1.837, 18.685]]}, "structure_after_r2SCAN": {"cell_angstrom": [10.5, 10.5, 29.0], "elements": "O O O O O Si O Si O O O O Si O Si O Si O Si O O O O Si O Si Si Si O Si O O O Si O Si Si O Si Si O O Si O O Si O Si O O O O O O O Si Si O O O O Si O O O O O O Si O O Si O O O O Hf O Hf Hf Hf Hf O O O O O O O Hf O O O O O O Hf O Hf Hf O O O O O O Hf O O O O Hf O Hf O O O Hf O Hf O O O O Hf O O O O O Hf Hf Hf O O Hf Hf O O Hf O Hf Hf Hf Ga O O O O O O Ga O Ga O Lu Ga O Lu O O Lu O Lu", "tags": "11101000101010011001111111101001000111111101001000110011101000000100001011211122222121222121112122121111212211212121222222112212221211111211211211111111111111111111", "positions_angstrom": [[3.461, 2.103, 9.584], [2.756, 7.739, 10.07], [2.417, 6.136, 14.454], [7.817, 4.798, 8.104], [9.234, 3.617, 12.213], [1.522, 1.25, 6.353], [5.402, 3.393, 7.847], [4.64, 0.647, 6.484], [1.412, 10.881, 17.85], [2.52, 8.545, 5.533], [3.51, 4.551, 9.821], [1.077, 5.396, 6.834], [4.215, 0.724, 9.462], [9.558, 6.74, 8.065], [8.636, 4.002, 6.947], [9.423, 0.981, 9.285], [3.921, 7.692, 11.203], [3.071, 0.876, 6.239], [10.462, 2.067, 8.706], [9.141, 8.68, 13.964], [3.74, 8.931, 12.348], [5.384, 7.938, 10.557], [4.848, 9.66, 14.923], [9.87, 5.016, 11.725], [2.676, 3.708, 14.061], [1.575, 6.689, 15.808], [0.921, 0.555, 16.324], [1.106, 8.886, 6.25], [7.614, 6.87, 9.786], [4.436, 5.568, 5.852], [0.708, 10.421, 5.79], [6.695, 3.194, 12.934], [4.964, 9.688, 5.85], [10.241, 6.297, 6.645], [1.336, 2.779, 5.747], [7.028, 8.067, 10.706], [2.485, 2.337, 13.157], [7.628, 9.517, 10.226], [2.489, 3.237, 10.145], [8.664, 0.276, 10.581], [3.741, 6.45, 12.253], [9.489, 5.097, 10.148], [2.011, 4.146, 6.38], [9.732, 10.268, 11.631], [1.316, 8.785, 7.877], [4.153, 4.334, 8.331], [0.92, 2.946, 9.783], [5.995, 3.208, 6.322], [0.04, 7.7, 5.867], [4.352, 5.691, 7.472], [10.594, 7.093, 15.689], [7.254, 7.825, 12.31], [7.597, 3.036, 6.217], [9.241, 5.176, 5.978], [2.979, 10.18, 9.468], [8.065, 2.519, 12.449], [8.416, 7.348, 13.379], [9.753, 3.099, 7.688], [7.682, 7.045, 17.339], [5.626, 4.54, 5.458], [3.855, 8.33, 7.772], [4.02, 8.399, 6.142], [4.667, 7.1, 5.406], [5.421, 1.825, 5.718], [1.115, 1.322, 7.898], [5.117, 0.486, 10.78], [2.792, 3.655, 7.733], [5.012, 0.698, 8.068], [2.661, 8.774, 8.794], [3.067, 4.83, 5.338], [2.724, 3.169, 11.756], [8.626, 5.834, 9.033], [10.728, 2.022, 16.109], [5.994, 1.86, 15.894], [3.028, 2.427, 23.483], [6.497, 6.193, 19.83], [4.788, 9.898, 19.368], [4.638, 0.63, 17.662], [8.278, 8.824, 23.056], [3.026, 6.238, 21.96], [1.277, 8.826, 23.058], [1.278, 3.574, 23.058], [8.278, 7.351, 21.668], [10.053, 0.603, 19.884], [1.277, 10.076, 21.474], [6.865, 8.997, 19.503], [1.278, 2.103, 21.668], [6.528, 7.679, 23.482], [1.278, 4.826, 21.475], [3.602, 4.486, 15.852], [10.025, 10.118, 23.429], [9.297, 6.284, 12.546], [4.505, 5.631, 17.394], [4.898, 8.508, 17.776], [10.026, 2.427, 23.482], [0.724, 3.386, 18.575], [4.778, 8.824, 23.059], [8.276, 2.102, 21.668], [4.17, 0.859, 15.729], [6.527, 6.238, 21.96], [3.878, 1.429, 13.479], [3.18, 5.847, 19.621], [3.161, 8.688, 19.548], [4.515, 3.035, 18.998], [3.027, 7.678, 23.484], [6.572, 4.182, 17.926], [6.526, 0.989, 21.957], [10.027, 7.677, 23.483], [6.398, 0.989, 19.678], [1.912, 5.429, 16.835], [4.775, 4.824, 21.477], [9.527, 3.153, 17.218], [8.277, 10.075, 21.472], [3.263, 7.298, 18.121], [4.775, 10.074, 21.475], [2.267, 0.374, 15.448], [3.025, 10.119, 23.432], [3.026, 0.989, 21.958], [1.278, 7.352, 21.669], [10.027, 0.99, 21.957], [6.527, 2.428, 23.483], [6.526, 4.87, 23.434], [8.46, 1.642, 13.768], [9.316, 8.93, 18.418], [8.277, 3.574, 23.058], [4.777, 2.102, 21.669], [5.529, 7.062, 15.409], [4.777, 7.351, 21.672], [8.275, 4.825, 21.475], [3.024, 4.869, 23.435], [6.135, 2.202, 17.977], [10.027, 6.238, 21.959], [8.044, 7.368, 19.272], [8.214, 1.786, 17.996], [9.641, 5.1, 17.582], [8.302, 10.544, 19.252], [5.009, 4.912, 19.3], [10.027, 4.868, 23.431], [3.155, 0.721, 19.898], [6.85, 5.543, 16.226], [6.528, 10.12, 23.431], [0.64, 5.455, 18.768], [9.023, 8.354, 16.112], [4.777, 3.574, 23.059], [6.862, 2.97, 14.723], [2.697, 7.85, 16.12], [0.964, 5.111, 11.832], [10.316, 9.984, 15.83], [1.252, 7.411, 18.351], [7.456, 9.564, 16.282], [7.822, 1.56, 11.164], [2.449, 5.173, 12.788], [5.463, 4.395, 15.146], [4.351, 0.124, 12.322], [3.35, 2.721, 16.546], [9.993, 0.215, 13.633], [5.918, 8.681, 16.271], [9.808, 6.44, 19.873], [3.953, 7.776, 14.299], [8.108, 3.884, 15.765], [1.2, 1.455, 13.158], [1.05, 9.428, 19.401], [7.984, 6.698, 14.813], [2.51, 2.166, 18.576]]}, "run_times": ["melt and quench of 2 cells with the learned potential PET-MAD, 64 runs (164 atoms): 2,019 to 6,539 s each on 4 vCPUs (AMD EPYC, Intel Xeon).", "r²SCAN relaxation, 128 runs (164 atoms): 152 to 1,283 s each on 16 vCPUs (AMD EPYC, Intel Xeon).", "HSE06 single point, 3 runs (164 atoms): 629 to 732 s each on 16 vCPUs (AMD EPYC)."]}